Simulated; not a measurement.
{"series": "Capture at the levels of C_N–v_Al in wurtzite AlN", "what_changes": "the charge", "about": "These values are gathered from the members' own records, and the series may have further members that aren't given here. A pair of members is compared in the methods that have both. The methods disagree on it if two put it in opposite orders, each by more than any stated margin, and it's otherwise too close to tell if one is within that margin. Signs are counted likewise. A percentage is null where the mean size is within the margin. Agreement between methods doesn't show that they're right.", "quantities": [{"quantity": "the level above the valence band, in eV", "methods_and_checks": ["DFT, in supercells of 120 to 224 sites, with the screened hybrid HSE06, r²SCAN with 1/ε∞ of exact exchange (DD-r²SCAN), the middle-range hybrid HISS and plain r²SCAN. Each has its own band edges and its own curves, along the line between the two charges' minima. A small v is a vacancy. HSE06's levels passed their lab check, missing 55 measured ones, mostly in Si, Ge and GaN, by 0.13 eV on average (10% of the gap), while HISS's and r²SCAN's failed it. HSE06's differences within a host missed by 0.14 eV, nearly their own mean size, its only three in oxides were about 0.4 eV too shallow, and no gate oxide or silicon nitride was checked."], "members": [{"member": "(+3/+2)", "note": "Its own record has further notes. In C_N–v_Al(+3), C has left its site. In C_N–v_Al(+2), C has left its site. The search for starts, in HSE06 or r²SCAN, met a state well under its own lowest C_N–v_Al(+3), at this charge or another, in which the host had rearranged further or another defect had formed. That state wasn't taken as a start. The search for starts, in HSE06 or r²SCAN, met a state well under its own lowest C_N–v_Al(+2), at this charge or another, in which the host had rearranged further or another defect had formed. That state wasn't taken as a start.", "HSE06": 0.93, "DD-r²SCAN": 1.52, "HISS": 1.46, "r²SCAN": 0.44}, {"member": "(-1/-2)", "note": "-1 is never the stable charge. Its own record has further notes.", "HSE06": 2.39, "DD-r²SCAN": 2.98, "HISS": 2.9, "r²SCAN": 1.91}, {"member": "(-2/-3)", "note": "Its own record has further notes.", "HSE06": 3.1, "DD-r²SCAN": 3.46, "HISS": 3.52, "r²SCAN": 2.56}], "agreement": {"margin": 0.03, "all methods": {"on_each_member's_sign": {"agree": 3, "disagree": 0}, "on_each_pair's_order": {"agree": 3, "disagree": 0}}, "DD-r²SCAN against HSE06": {"on_each_member's_sign": {"agree": 3, "disagree": 0}, "on_each_pair's_order": {"agree": 3, "disagree": 0}, "mean_difference": 0.513, "mean_absolute_difference_as_percent_of_the_mean_size": 24.0, "mean_absolute_difference_in_changes_between_members_as_percent_of_their_mean_size": 10.6}, "HISS against HSE06": {"on_each_member's_sign": {"agree": 3, "disagree": 0}, "on_each_pair's_order": {"agree": 3, "disagree": 0}, "mean_difference": 0.487, "mean_absolute_difference_as_percent_of_the_mean_size": 22.7, "mean_absolute_difference_in_changes_between_members_as_percent_of_their_mean_size": 5.1}, "r²SCAN against HSE06": {"on_each_member's_sign": {"agree": 3, "disagree": 0}, "on_each_pair's_order": {"agree": 3, "disagree": 0}, "mean_difference": -0.503, "mean_absolute_difference_as_percent_of_the_mean_size": 23.5, "mean_absolute_difference_in_changes_between_members_as_percent_of_their_mean_size": 2.8}}}, {"quantity": "the mean of the two charges' relaxation energies, in eV", "methods_and_checks": ["DFT, in supercells of 120 to 224 sites, with the screened hybrid HSE06, r²SCAN with 1/ε∞ of exact exchange (DD-r²SCAN), the middle-range hybrid HISS and plain r²SCAN. Each has its own band edges and its own curves, along the line between the two charges' minima. A small v is a vacancy. These missed their lab check: 20 in HSE06, mostly in GaN, were too large by 0.17 eV on average (53% of their mean), as an offset and not a factor, though changes within a host were good to 28%."], "members": [{"member": "(+3/+2)", "note": "Its own record has further notes. In C_N–v_Al(+3), C has left its site. In C_N–v_Al(+2), C has left its site.", "HSE06": 1.04, "DD-r²SCAN": 1.12, "HISS": 1.17, "r²SCAN": 0.95}, {"member": "(-1/-2)", "note": "-1 is never the stable charge. Its own record has further notes.", "HSE06": 0.65, "DD-r²SCAN": 0.75, "HISS": 0.83, "r²SCAN": 0.51}, {"member": "(-2/-3)", "note": "Its own record has further notes.", "HSE06": 0.63, "DD-r²SCAN": 0.68, "HISS": 0.74, "r²SCAN": 0.54}], "agreement": {"margin": 0.03, "all methods": {"on_each_member's_sign": {"agree": 3, "disagree": 0}, "on_each_pair's_order": {"disagree": 0}}, "DD-r²SCAN against HSE06": {"on_each_member's_sign": {"agree": 3, "disagree": 0}, "on_each_pair's_order": {"disagree": 0}, "mean_difference": 0.0767, "mean_absolute_difference_as_percent_of_the_mean_size": 9.9, "mean_absolute_difference_in_changes_between_members_as_percent_of_their_mean_size": 12.2}, "HISS against HSE06": {"on_each_member's_sign": {"agree": 3, "disagree": 0}, "on_each_pair's_order": {"disagree": 0}, "mean_difference": 0.14, "mean_absolute_difference_as_percent_of_the_mean_size": 18.1, "mean_absolute_difference_in_changes_between_members_as_percent_of_their_mean_size": 17.1}, "r²SCAN against HSE06": {"on_each_member's_sign": {"agree": 3, "disagree": 0}, "on_each_pair's_order": {"disagree": 0}, "mean_difference": -0.107, "mean_absolute_difference_as_percent_of_the_mean_size": 13.8, "mean_absolute_difference_in_changes_between_members_as_percent_of_their_mean_size": 12.2}}}, {"quantity": "the classical barrier to capturing a hole, in eV, where the level is in the gap and the curves give one under 2.5", "methods_and_checks": ["DFT, in supercells of 120 to 224 sites, with the screened hybrid HSE06, r²SCAN with 1/ε∞ of exact exchange (DD-r²SCAN), the middle-range hybrid HISS and plain r²SCAN. Each has its own band edges and its own curves, along the line between the two charges' minima. A small v is a vacancy. These missed their lab check: half of 16 in HSE06 were 0.12 to 2.3 eV where the measured activation energy is under 0.09, so a high one doesn't show that the real capture is slow."], "members": [{"member": "(+3/+2)", "note": "Its own record has further notes. In C_N–v_Al(+3), C has left its site. In C_N–v_Al(+2), C has left its site. DD-r²SCAN's and HISS's rest on an extended curve. In HSE06 the carrier moves to other atoms on the way to the valence band, and the curves follow it.", "HSE06": 0.0, "DD-r²SCAN": 0.04, "HISS": 0.02, "r²SCAN": 0.06}, {"member": "(-1/-2)", "note": "-1 is never the stable charge. Its own record has further notes. HSE06's, HISS's and r²SCAN's rest on an extended curve."}, {"member": "(-2/-3)", "note": "Its own record has further notes. HSE06's is over 2.5."}]}]}